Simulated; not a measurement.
{"material": "amorphous Ge₂₁Sn₁₅Se₆₄", "nominal_atomic_percent": {"Ge": 21.0, "Se": 64.0, "Sn": 15.0}, "how_its_cells_were_made": "A learned potential (a NEP) cooled 6 melts of about 100 atoms (starting temperature 1200 K) at 0.7 K/ps, under 0.3 GPa, and another, PET-MAD, annealed them. VASP, in r²SCAN+rVV10 without spin, then relaxed each glass's atoms and volume at 0 K. The melts were cooled under a load, which was chosen to bring six trial glasses near their measured densities. So fast a quench leaves more disorder than a real glass has, and the composition may really crystallise or unmix.", "cell": "Number 2 of 6. One cell's values scatter about the glass's.", "atoms_in_the_cell": {"Ge": 21, "Se": 64, "Sn": 15}, "structure": {"method": "A learned potential's quench, last relaxed in r²SCAN+rVV10 by our DFT code.", "cubic_cell_side_angstrom": 14.361, "positions_angstrom": {"Ge": [[2.53, 12.58, 4.22], [13.28, 12.86, 3.81], [11.53, 10.02, 9.09], [7.49, 10.2, 1.74], [5.24, 10.29, 4.5], [12.64, 13.19, 10.19], [9.91, 8.47, 2.88], [1.64, 12.02, 11.09], [4.48, 1.67, 14.29], [9.14, 12.68, 9.32], [9.4, 2.22, 1.72], [12.75, 1.31, 2.99], [9.63, 4.48, 6.78], [11.56, 8.25, 14.16], [1.63, 6.12, 7.12], [13.24, 3.85, 7.96], [7.59, 4.43, 10.02], [3.31, 4.81, 1.26], [7.87, 2.66, 5.02], [4.82, 6.57, 9.25], [12.66, 2.41, 11.26]], "Se": [[1.8, 8.35, 0.34], [8.29, 2.24, 10.67], [3.96, 12.43, 11.15], [4.29, 8.42, 3.36], [11.64, 7.12, 2.01], [2.06, 5.81, 2.97], [6.71, 9.33, 6.03], [0.51, 13.25, 9.35], [0.38, 5.44, 9.02], [6.64, 8.04, 9.24], [11.45, 3.2, 2.5], [5.61, 2.94, 5.53], [12.7, 10.6, 3.82], [3.38, 0.18, 7.75], [11.78, 0.1, 4.82], [4.95, 6.38, 0.52], [3.5, 6.61, 11.21], [0.59, 2.62, 11.26], [0.71, 12.23, 13.21], [0.42, 7.56, 5.61], [14.32, 2.04, 7.0], [13.21, 7.28, 12.68], [9.79, 10.76, 2.21], [9.22, 2.17, 6.92], [1.97, 11.63, 2.17], [9.23, 10.4, 8.52], [12.06, 0.22, 12.02], [9.52, 8.12, 13.18], [8.55, 4.95, 4.71], [2.47, 0.47, 14.22], [3.96, 14.34, 3.57], [0.67, 1.99, 3.01], [7.09, 13.57, 8.57], [11.68, 3.89, 12.86], [12.46, 10.39, 0.16], [11.95, 7.71, 9.22], [7.16, 13.48, 6.18], [12.79, 10.6, 7.15], [1.41, 9.62, 10.74], [4.57, 2.95, 1.94], [10.14, 8.35, 5.37], [8.3, 4.0, 0.57], [6.12, 0.04, 14.3], [6.63, 10.63, 13.95], [7.58, 5.79, 11.96], [3.38, 7.67, 7.66], [6.13, 11.79, 2.91], [9.8, 0.64, 0.01], [11.94, 5.01, 6.21], [0.64, 13.37, 5.36], [11.49, 3.18, 9.34], [7.64, 7.9, 2.42], [2.73, 4.31, 6.05], [5.37, 10.02, 9.74], [3.56, 11.22, 5.86], [13.08, 13.76, 1.6], [9.03, 5.78, 8.66], [8.66, 12.77, 11.59], [1.8, 4.49, 13.79], [12.1, 11.05, 11.12], [11.13, 13.71, 8.4], [5.48, 4.31, 8.85], [8.09, 1.06, 3.3], [4.61, 2.8, 12.17]], "Sn": [[4.22, 12.49, 14.15], [3.99, 9.55, 12.0], [12.46, 7.93, 6.69], [0.38, 4.1, 4.54], [0.33, 2.1, 14.05], [0.13, 9.64, 13.14], [10.59, 11.17, 5.5], [2.27, 2.6, 8.38], [4.97, 0.47, 5.85], [8.12, 10.08, 11.68], [1.56, 9.14, 2.99], [9.38, 2.77, 12.97], [5.18, 5.21, 12.66], [0.11, 6.22, 0.76], [5.44, 7.03, 5.49]]}}, "density": {"method": "The volume that VASP's r²SCAN+rVV10 gave after the learned potential's quench.", "known_error": "It was about 4% under the measured density in 32 chalcogenide glasses and films.", "g_per_cm3": 4.69}, "thermal_conductivity": {"method": "Calculated by the harmonic theory of Allen and Feldman, in r²SCAN+rVV10 without spin, by our plane-wave PAW DFT code. That relaxed the cell's atoms again at its volume, to 0.003 eV/Å, and found its force constants by perturbation theory, at 300 eV and Γ. They were interpolated to 4×4×4 wavevectors, with the long-ranged forces of the Born charges. A mode's diffusivity sums its couplings to the others by the heat flux, and we gave that sum's delta function a Gaussian's standard deviation of 0.39 meV, which is four spacings of the lower half of the modes. The modes have Bose–Einstein statistics, and the structure is frozen at every temperature. Anharmonicity, the long free paths of sound waves, any electrons' heat and a film's interfaces are left out.", "known_error": "It usually reads low, and it failed its check on changes. For about 35 chalcogenide glasses and films at room temperature, it gave a median of about 0.75 of the measured value, and 0.6 to 1.15 for eight in ten. Most bulk selenides read about 0.7, as did Ge₂Sb₂Te₅, the best-measured film, while one laboratory's films and two Te-rich glasses mostly read high. It followed the changes among bulk Ge–Ga–Se glasses, but among like tellurides it did worse than assuming none. Other temperatures are unchecked, and many such glasses soften or crystallise below 600 K.", "at_300_k_w_per_m_k": 0.161, "along_x_y_and_z_at_300_k_w_per_m_k": [0.189, 0.135, 0.161], "by_temperature_w_per_m_k": {"100 K": 0.144, "150 K": 0.154, "200 K": 0.158, "250 K": 0.16, "300 K": 0.161, "400 K": 0.163, "500 K": 0.163, "600 K": 0.164}}, "dielectric_response": {"method": "Perturbation theory in r²SCAN+rVV10 by our DFT code, on one shifted k-point, with the ions' part from the harmonic modes at Γ. One soft mode can dominate that part in a cell.", "known_error": "These weren't checked against measurements, and defect levels in a quenched cell's gap can inflate them. In 99 chalcogenide cells the electronic constant was a median 6% above that of a method in VASP, and the static one 9%. In this cell, the program warned that the k-points may be too few for this response.", "electronic_dielectric_constant": 8.12, "static_dielectric_constant": 14.2, "mean_born_charges_e": {"Ge": 2.55, "Se": -1.53, "Sn": 2.95}}, "run_times": ["r²SCAN+rVV10 relaxation, perturbation theory with a field and Allen–Feldman sums in our DFT code (100 atoms): 1,100 s on 16 vCPUs (AMD EPYC)."]}